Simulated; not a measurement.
{"formula": "C12H8N2O6S", "space_group": "P2_1", "property": "relaxed structure and formation energy", "method": {"name": "r²SCAN+rVV10", "program": "dft", "known_error": "On molecular and organic crystals with hydrogen in our tests, none with a Hubbard U, it put 14 formation energies 0.1 eV per atom below their measured enthalpies, and made volumes 5% too small, on average. Its competing phases and elements may have used any of our builds. Put on one zero, their energies agreed within 0.13 meV per atom in nine of ten, but about one magnetic run in fifty ended in another state."}, "notes": ["The hull is built from a list of measured and predicted phases of these elements, in the same method. Most of those were relaxed by a learned potential and then loosely by DFT, which in a few left the potential's cell as it was.", "The formation energy leaves out zero-point energy, which matters with so much hydrogen.", "The cohesive energy is relative to free atoms, and not to free molecules.", "An organic compound can lie far above the hull and still keep, since its bonds change only over high barriers.", "The groups are judged by their atoms' distances, and leave out bonds to metals.", "A label such as C1 counts that element's sites, in the structure's order.", "The formation energy is relative to graphite, H₂ molecules, O₂ molecules, N₂ molecules and orthorhombic S₈.", "Our list of phases has no other structure of this formula, so none was compared.", "In a crystal of molecules, the gap in r²SCAN+rVV10 was typically 35 to 45% narrower than by G₀W₀ in our tests."], "caution": "Some of these results are doubtful; see the notes after them.", "values": {"formation_energy_eV_per_atom": -0.128, "energy_above_hull_meV_per_atom": 492, "cohesive_energy_eV_per_atom": 4.99, "band_gap_eV": 2.53, "gap_is_direct": true, "least_direct_gap_eV": 2.53, "density_g_per_cm3": 1.72, "volume_Å3_per_atom": 10.27, "magnetic_order": "none", "covalent_groups_of_non_metals_per_formula_unit": {"C12H8N2O6S": 1}, "dimensions_of_bonding": 0, "is_polar": true, "nearest_neighbours_Å": {"C–H": 1.08, "O–N": 1.22, "C–C": 1.38, "O–S": 1.44}, "neighbours": {"C1 and C8": "2 C at 1.39 to 1.40 Å (119 to 122° apart) and 1 S at 1.76 to 1.79 Å", "C2, C3, C4, C5, C6, C7, C9 and C12": "1 H at 1.08 Å and 2 C at 1.38 to 1.39 Å (C–C–C 117 to 121°)", "C10 and C11": "2 C at 1.38 to 1.40 Å and 1 N at 1.47 Å", "H1, H2, H3, H4, H5, H6, H7 and H8": "1 C at 1.08 Å", "O1 and O2": "1 S at 1.44 to 1.45 Å", "O3, O4, O5 and O6": "1 N at 1.22 Å", "N1 and N2": "2 O at 1.22 Å (125 to 126° apart) and 1 C at 1.47 Å", "S": "2 O at 1.44 and 1.45 Å (118° apart) and 2 C at 1.76 and 1.79 Å"}, "lowest_mixture_of_other_formulas": [{"formula": "NH4HCO3", "space_group": "Pccn", "share_of_atoms": 0.517, "formation_energy_eV_per_atom": -0.965, "structure_is_from": "the Materials Project"}, {"formula": "C", "share_of_atoms": 0.328}, {"formula": "C3H3O3N3", "space_group": "C2/c", "share_of_atoms": 0.069, "formation_energy_eV_per_atom": -0.711, "structure_is_from": "the Materials Project"}, {"formula": "CO2", "space_group": "Pa-3", "share_of_atoms": 0.052, "formation_energy_eV_per_atom": -1.384, "structure_is_from": "the Materials Project"}, {"formula": "S", "share_of_atoms": 0.035}], "energy_above_that_mixture_meV_per_atom": 492}, "structure": {"cell": {"a": 10.514, "b": 5.308, "c": 11.116, "beta": 106.13}, "sites": [["C", "2a", 0.0203, 0, 0.271], ["C", "2a", 0.0183, 0.3671, 0.6372], ["C", "2a", 0.0457, 0.7162, 0.7844], ["C", "2a", 0.1272, 0.4509, 0.6011], ["C", "2a", 0.1531, 0.8002, 0.7455], ["C", "2a", 0.1939, 0.6675, 0.6547], ["C", "2a", 0.2185, 0.2198, 0.0731], ["C", "2a", 0.2495, 0.1113, 0.1916], ["C", "2a", 0.2949, 0.4136, 0.0468], ["C", "2a", 0.3637, 0.1903, 0.2814], ["C", "2a", 0.4063, 0.4877, 0.1392], ["C", "2a", 0.4453, 0.3749, 0.2559], ["H", "2a", 0.0353, 0.6998, 0.4032], ["H", "2a", 0.015, 0.8154, 0.8568], ["H", "2a", 0.1322, 0.155, 0.002], ["H", "2a", 0.16, 0.3475, 0.531], ["H", "2a", 0.2061, 0.9683, 0.7868], ["H", "2a", 0.2774, 0.7327, 0.6242], ["H", "2a", 0.2691, 0.5051, 0.9563], ["H", "2a", 0.4683, 0.9387, 0.6726], ["O", "2a", 0.0786, 0.7742, 0.0867], ["O", "2a", 0.2181, 0.6816, 0.3014], ["O", "2a", 0.3166, 0.0743, 0.4641], ["O", "2a", 0.4062, 0.2368, 0.8146], ["O", "2a", 0.43, 0.8377, 0.0259], ["O", "2a", 0.5193, 1.0408, 0.4541], ["N", "2a", 0.4022, 0.0916, 0.4096], ["N", "2a", 0.4831, 0.7023, 0.1148], ["S", "2a", 0.143, 0.8607, 0.2123]], "relaxed_in": "r²SCAN+rVV10", "before_relaxation": {"source": "a measured one from the Crystallography Open Database", "space_group": "P2_1", "cell": {"a": 10.661, "b": 5.478, "c": 11.383, "beta": 104.57}, "sites": [["C", "2a", 0.0141, 0, 0.2672], ["C", "2a", 0.0218, 0.389, 0.6393], ["C", "2a", 0.0524, 0.7015, 0.7888], ["C", "2a", 0.1275, 0.4758, 0.6026], ["C", "2a", 0.1561, 0.7878, 0.75], ["C", "2a", 0.1927, 0.6757, 0.6579], ["C", "2a", 0.2178, 0.2136, 0.0781], ["C", "2a", 0.2411, 0.107, 0.1914], ["C", "2a", 0.297, 0.396, 0.055], ["C", "2a", 0.3495, 0.1801, 0.2803], ["C", "2a", 0.4018, 0.466, 0.1458], ["C", "2a", 0.4321, 0.3586, 0.2584], ["H", "2a", 0.025, 0.7551, 0.3991], ["H", "2a", 0.0276, 0.7773, 0.8525], ["H", "2a", 0.1481, 0.1614, 0.0166], ["H", "2a", 0.1539, 0.3986, 0.5401], ["H", "2a", 0.2011, 0.9248, 0.7868], ["H", "2a", 0.2635, 0.7359, 0.6328], ["H", "2a", 0.2795, 0.4716, 0.9794], ["H", "2a", 0.4945, 0.9041, 0.6823], ["O", "2a", 0.0757, 0.7813, 0.0898], ["O", "2a", 0.2075, 0.6962, 0.2966], ["O", "2a", 0.3006, 0.0905, 0.4599], ["O", "2a", 0.409, 0.1919, 0.8085], ["O", "2a", 0.4378, 0.803, 0.0376], ["O", "2a", 0.489, 0.9901, 0.4379], ["N", "2a", 0.3811, 0.0769, 0.4023], ["N", "2a", 0.4841, 0.6698, 0.1236], ["S", "2a", 0.1352, 0.8652, 0.2102]]}}, "measured": ["Measured at an unlisted temperature: a = 10.661 Å, b = 5.478 Å, c = 11.383 Å and β = 104.57° (Ellena et al., Acta Crystallographica C, 1996; COD 2005674). The relaxed volume is 7.4% smaller. In the measured cell, the relaxed fractional coordinates put the farthest atom 0.41 Å from its measured place."], "notes_on_the_results": {"notes": ["DFT reaches this structure both by itself and after a learned potential has taken the relaxation's first steps. No distortion of lower symmetry was looked for, except any that an order of spins or orbitals brings, so the crystal may be unstable against one.", "The crystal's relaxation moved far from the starting structure.", "Its volume ends 7% smaller than in the measured structure from which it began. The calculation leaves out thermal and zero-point expansion.", "The strongest bonds, judged by their lengths, form separate C₁₂H₈O₆N₂S groups, and the shortest contact between those is H–H at 2.22 Å. Between atoms other than H it is O–N at 2.80 Å.", "No moments survive from a start with parallel spins.", "The band gap is direct, at the zone-boundary point k = (0.5, 0.5, −0.5). Here k is in the reciprocal axes of the conventional cell."]}, "run_times": {"relaxation_and_ground_state": ["The learned potential PET-MAD, first guess at the structure, which DFT may not use (58 atoms): 46 s on 4 vCPUs (AMD EPYC).", "r²SCAN+rVV10 single point, 2 runs (58 atoms, 18 k-points, spin-polarised): 40 to 52 s each on 16 vCPUs (Intel Xeon).", "r²SCAN+rVV10 relaxation, 3 runs (58 atoms): from 35 s (12 k-points, 11 steps) to 73 s (18 k-points, 15 steps) on 16 vCPUs (Intel Xeon), summing to 2.9 min.", "r²SCAN+rVV10 single point with band energies, 2 runs (58 atoms, 24 k-points): 33 s (bands at 24 k-points) and 46 s (bands at 47 k-points) on 16 vCPUs (Intel Xeon).", "Together these used 94 vCPU-minutes."]}}